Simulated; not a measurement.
{"formula": "BaTi4O9", "space_group": "Pmmn", "property": "point defect", "of": {"defect": "Ta on Ti's site", "site": ["Ti", "4e", 0.25, 0.6284, 0.248]}, "method": {"name": "HSE06 supercell at one k-point, with the atoms relaxed from where r²SCAN left them after a search in PBEsol, and corrected for its size, with r²SCAN's changes of energy in a larger supercell of 224 atoms", "program": "VASP 6.6.1, with our DFT code for the band gap and the permittivities, and pydefect 0.10.1 for the correction", "known_error": "Twenty donors' levels were 0.13 eV from measured ones on average, but the eight deeper than 0.1 eV were 0.3 off and the worst 1.2; those tests had no larger supercell and no relaxation in the hybrid."}, "notes": ["Only the nearest neighbours are listed, so longer bonds may be left out. An element's sites are numbered in the order in which the structure lists them.", "In such a compound of Ti, HSE06's gap may be too wide as well as too narrow, and the levels' depths err with it.", "Spin–orbit coupling is left out, though it is strong in the 5d shell of Ta, so any level or spin that involves that shell is less sure.", "The remaining notes are on the crystal's structure and ground state.", "In a wide-gap oxide of Ti, V, Nb, Ta, Mo or W, the gap in r²SCAN is typically 0 to 15% below the measured edge of absorption, by our tests."], "caution": "Some of these results are doubtful; see the notes after them.", "values": {"host_band_gap_eV": 4.46, "stable_charges": null, "transition_levels": [{"charges": "+1/0", "above_valence_band_eV": null, "below_conduction_band_eV": null}]}, "structure": {"origin_choice": 2, "cell": {"a": 3.786, "b": 14.571, "c": 6.323}, "sites": [["Ba", "2a", 0.25, 0.25, 0.2118], ["Ti", "4e", 0.25, 0.538, 0.695], ["Ti", "4e", 0.25, 0.6284, 0.248], ["O", "2b", 0.25, 0.75, 0.1604], ["O", "4e", 0.25, 0.0104, 0.3485], ["O", "4e", 0.25, 0.0994, 0.7593], ["O", "4e", 0.25, 0.5956, 0.938], ["O", "4e", 0.25, 0.6511, 0.5431]], "relaxed_in": "r²SCAN", "starting_structure": "a calculated one from the Materials Project"}, "ground_state": {"method": "r²SCAN", "program": "our DFT code", "energy_above_hull_meV_per_atom": 9, "magnetic_order": "none"}, "notes_on_the_results": {"notes": ["Charges from +1 to −1 were calculated, in a supercell of 112 atoms whose images lie 9.9 Å apart. There, at one mean-value k-point, away from Γ, VASP relaxed 28 defect structures with PBEsol, and then, with r²SCAN, the best at each charge that the defect held. A relaxation stops, often at its first step in the second functional, once it is predicted to gain under 4 meV more in the first or 8 meV in the second, and that gain is counted. One that runs out of steps may have up to 50 meV left. The size correction (after Kumagai and Oba) uses a static permittivity of 37 to 57 by axis. Each of two sites of Ti had its own search through the charges. The numbers here are for the site Ti2, on which the defect costs least in r²SCAN, to within 0.05 eV, at a charge of 0.", "VASP then relaxed the perfect cell and two of the defect's structures in HSE06, on the same lattice. The perfect cell's atoms moved by up to 0.03 Å, which gained 0.11 eV, and the defect's structures were given the same moves beforehand. The valence-band top is the perfect cell's highest level, moved by r²SCAN's step from its k-point to the true top. The gap of 4.46 eV is HSE06's by our DFT code on r²SCAN's structure, plus the 0.03 eV by which relaxing widened it at the cell's k-point.", "The study in r²SCAN has these doubts. An electron traps itself beside it by 0.31 eV, and in the perfect crystal by 0.24 eV, so the defect hardly binds it, and the energy and levels at a charge of 0 aren't counted. The hybrid started only from its structures, so a level beside a charge of 0 isn't settled here either.", "With r²SCAN, VASP also relaxed the states that are stable or nearly so in a larger supercell, of 224 atoms whose images lie 14.7 Å apart, and corrected them likewise. That changed their energies by +0.01 eV at +1 and +0.02 eV at 0. HSE06 wasn't run in that cell, and its energies at those charges are given the same changes.", "As the Fermi level rises through the gap, the defect's charge seems to go from +1 to 0. (+1/0) isn't settled, and came out 4.08 eV above the valence-band top and 0.38 eV below the conduction-band bottom. No negative state was found to be stable in the gap (but no starting structure put a second electron into the first one's distortion).", "Counting from the valence-band top, the study from r²SCAN's energies, in HSE06's gap of 4.43 eV on r²SCAN's structure, has (+1/0) at 4.12 eV. That study's energy at a charge of 0 isn't plain r²SCAN's, whose self-interaction tends to spread a carrier. The trapped electron's energy is taken from its orbital, as calculated in the same structure without that carrier. Not all of that study's levels are settled.", "At a charge of +1, it has 6 O at 1.88 to 2.12 Å, where Ti had 6 O at 1.85 to 2.11 Å. At a charge of 0, with one unpaired electron and 83% of the atoms' spin on one Ti, it has 6 O at 1.89 to 2.12 Å, where Ti had 6 O at 1.85 to 2.11 Å.", "The defect's own relaxation in HSE06 gained 0.03 eV at +1 and 0.05 eV at 0. With self-interaction taken out, the study in r²SCAN traps an electron 0.31 eV from the conduction-band bottom, at a charge of 0. Methods can differ by half an eV or more on such a carrier, even on one structure.", "The following capture's numbers are only for information, and aren't settled, since its level isn't. At a charge of 0 the defect can capture a hole from the valence-band top, which frees 4.08 eV. The atoms then move, by 1.8 amu^½ Å in mass-weighted distance, and give 0.97 eV to phonons, so the emission peaks at 3.11 eV. Of that relaxation, 0.23 eV is the correction for the cell's size, mostly for the ions' polarisation beyond it. The motion and its forces are only those within the cell. By the forces that set off that motion, the phonons' mean energy is 85 meV, and so the Huang–Rhys factor is 11. That makes the band 0.68 eV wide at half its height in the cold, and 0.70 eV at 300 K. The two states' parabolas cross 2.5 eV up, which is the classical barrier to capture without light. Any error in HSE06's gap passes into these energies.", "Where Ta has a partly filled d or f shell, its levels are less sure, since its starting structures and spins come from semilocal functionals, and a hybrid too can misplace such a shell. At a charge of −1 the extra electrons spread widely from each of the search's usual starting structures that settled in PBEsol, whose conduction band lies too low. A DX centre isn't ruled out.", "The levels on the other site are only for information, and are from r²SCAN's energies in the first supercell, counted from HSE06's valence-band top. On Ti1 it costs 0.18 eV more in mid-gap, and has (+1/0) at 4.13 eV."]}, "run_times": {"this_property": ["Our DFT code, r²SCAN single point (28 atoms, 24 k-points): 21 s on 4 vCPUs (AMD EPYC).", "Our DFT code, HSE06 single point with band energies (28 atoms, 18 k-points, bands at 8 k-points): 3.5 min on 16 vCPUs (AMD EPYC).", "Our DFT code, r²SCAN single point with band energies (28 atoms, 64 k-points, bands at 4 k-points): 36 s on 4 vCPUs (AMD EPYC).", "Our DFT code, r²SCAN DFPT Γ-point phonons, permittivity and Born charges with their ground state (28 atoms, 24 k-points, further k-points of its own for the field's response): 1.8 min on 16 vCPUs (Intel Xeon).", "pydefect, finite-size charge corrections, 47 runs: 2 to 8 s each on 4 vCPUs, summing to 2.7 min.", "Its runs, timed or not, include those on the perfect crystal, and the semilocal search for the defect's structures."]}}